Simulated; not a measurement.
{"formula": "KTaO3", "space_group": "Pm-3m", "property": "the elastic constants, and the bulk, shear and Young's moduli", "method": {"name": "small strains, starting from the crystal as relaxed in r²SCAN+rVV10", "program": "our DFT code", "run_in": "r²SCAN+rVV10", "as_run": ["Our DFT code strained the relaxed crystal, in r²SCAN+rVV10."], "in_general": "The cell is strained slightly along each independent direction, its atoms are relaxed, and the elastic constants are read from the stresses, in the ground state's own method and magnetic order. The moduli are Hill's means for a dense polycrystal at 0 K. They say how a perfect crystal gives at first, and nothing of when it yields or breaks. Our DFT code, VASP or ABINIT gives the forces and stresses, and our own scripts fit the constants to them. Outside our DFT code they also relax the atoms, and they correct VASP's stress for its cutoff."}, "notes": ["Our DFT code strained the relaxed crystal, in r²SCAN+rVV10."], "structure": {"cell": {"a": 3.981}, "sites": [["K", "1a", 0, 0, 0], ["Ta", "1b", 0.5, 0.5, 0.5], ["O", "3c", 0, 0.5, 0.5]], "relaxed_in": "r²SCAN+rVV10", "starting_structure": "a measured one from the Crystallography Open Database"}, "values": {"bulk_modulus_in_GPa": 214, "shear_modulus_in_GPa": 137, "Young's_modulus_in_GPa": 339}, "notes_on_the_results": {"notes": ["Elastic constants in GPa (atoms relaxed under strains of about 1%): C₁₁ = 474, C₁₂ = 83.6, C₄₄ = 108.", "A polycrystal, by Hill's mean: bulk modulus 214 GPa, shear modulus 137 GPa, Young's modulus 339 GPa, Poisson's ratio 0.24."]}, "run_times": {"this_calculation": ["Our DFT code, r²SCAN+rVV10 relaxation in a fixed cell for the elastic constants, 2 runs (5 atoms, 250 k-points, 1 step): 8 to 20 s each on 4 vCPUs."]}}